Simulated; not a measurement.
{"formula": "NiCu2Al2", "space_group": "C2/c", "property": "orbital make-up of the electronic states", "method": {"name": "r²SCAN, with Löwdin's projections of the states", "program": "our DFT code", "known_error": "In our tests on 61 crystals, our DFT code and VASP agreed within 0.05 eV on a centre and 1 point on a share nine times in ten, but another choice of orbitals often changes a share by 10 to 60% of itself, and typically moves a centre by 0.1 eV, or by 0.3 for an early metal's d and 0.7 for a metal's p."}, "notes": ["Our DFT code projects the states on free atoms' orbitals, made orthogonal by Löwdin's method, and our own script averages over energy, so counts and shares are approximate.", "A shell's centre is the mean energy of the middle 80% of its filled states, over all its element's atoms, and its marks are the means around their 10% and 90% points. Its count includes its share of the bonds, so a formally empty shell has one too.", "Energies are from the Fermi level, and states are counted down to −12 eV, or −17 for Al 3p. A shell may have gaps between its marks, so its centre is a mean and needn't be a level. Weight in a distant band can pull a mark far out, and the centre too.", "Densities of states are of both spins, and are converged to about 5%, except beside narrow peaks and in dips. Those at the Fermi level are averaged over about 0.1 eV, so beside a steep edge they take in its tail.", "The rest of the states lies in shells that aren't named, such as most elements' outer s, or in no orbital, as between the atoms. Most metals' empty p shells aren't projected on, so their neighbours' counts and shares take in part of that weight."], "structure": {"cell": {"a": 8.542, "b": 4.631, "c": 6.789, "beta": 114.76}, "sites": [["Ni", "4e", 0, 0.1615, 0.25], ["Cu", "8f", 0.1018, 0.3487, 0.9517], ["Al", "8f", 0.188, 0.1437, 0.6418]], "relaxed_in": "r²SCAN", "starting_structure": "a calculated one from the Alexandria database"}, "values": {"filled_shells": {"Ni 3d": {"electrons_per_atom": 9.0, "centre_eV": -2.12, "lower_mark_eV": -3.9, "upper_mark_eV": -1.1}, "Cu 3d": {"electrons_per_atom": 9.7, "centre_eV": -3.8, "lower_mark_eV": -5.0, "upper_mark_eV": -2.4}, "Al 3p": {"electrons_per_atom": 2.6, "centre_eV": -4.38, "lower_mark_eV": -8.3, "upper_mark_eV": -0.9}}, "states_at_the_fermi_level_per_eV_per_atom": 0.33, "mean_states_per_eV_per_atom_in_ranges_from_the_fermi_level": {"−1.5 to 0 eV": 0.47, "−0.3 to 0 eV": 0.3, "0 to 0.3 eV": 0.35, "0 to 1.5 eV": 0.23}, "shares_at_the_fermi_level_percent": {"Al 3p": 39, "Ni 3d": 26, "Cu 3d": 12, "the rest": 23}, "states_at_the_fermi_level_per_eV_per_atom_of_its_element": {"Ni 3d": 0.42, "Cu 3d": 0.096, "Al 3p": 0.32}}, "ground_state": {"method": "r²SCAN", "program": "our DFT code", "energy_above_hull_meV_per_atom": 76, "magnetic_order": "none"}, "notes_on_the_results": {"notes": ["Within 1.5 eV of the Fermi level the density of states, per eV and atom and averaged over about 0.1 eV, is highest (0.96) at the lower end of that range. Within 1.5 eV of the Fermi level it is lowest (0.15) at +1.40 eV."]}, "run_times": {"this_property": ["Our DFT code, r²SCAN single point with density of states (10 atoms, 9×9×9 k-mesh, 17×17×17 k-mesh for the density of states): 58 s on 16 vCPUs (AMD EPYC)."]}}